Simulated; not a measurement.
{"formula": "CeYCl5", "space_group": "P2_1/m", "property": "electric field gradients and quadrupole couplings", "method": {"name": "r²SCAN+U (U = 1 eV on Ce)", "program": "dft", "known_error": "In our tests on 74 crystals, none a known magnet or with a U, 83 quadrupole couplings lay typically 10% from the measured ones, but small ones can be far off, and in four salts with nearly degenerate d orbitals Fe's Mössbauer splittings were mostly 1.6 to 3 times too large."}, "notes": ["The gradients are for atoms at rest. Vzz is the tensor's principal value of largest size. A coupling is the size of eQVzz/h, for the isotope's tabulated quadrupole moment Q (Stone, IAEA, INDC(NDS)-0833, 2021). A site's number counts its element's sites in the structure's order.", "Spin–orbit coupling is left out, which can move the gradients at and beside Ce. In our tests it moved some heavy elements' by next to nothing, and Bi's in Bi₂Se₃ by over half.", "The gradients are those of the magnetic state, whose order, uneven filling of the orbitals or slight distortion can give a site a gradient or an asymmetry that the structure's symmetry forbids. Where it makes a site's atoms differ, the largest is given. An NQR line leaves out the hyperfine field of that order, which would split it.", "The remaining notes are on the crystal's structure and ground state.", "In our tests on UO₂, CeO₂ and CeF₃, the gap in r²SCAN+U was about 1 to 3 eV too narrow (against the measured gaps in Chen and Kaltsoyannis, J. Phys. Chem. C 126, 11426, 2022; Lukens et al., Chemical Science, 2023; and Itoh et al., Journal of Luminescence, 2009).", "r²SCAN+U can choose the wrong magnetic order, or give one to a crystal that really has none."], "caution": "Some of these results are doubtful; see the notes after them.", "values": {"sites": {"Ce": {"Vzz_1e21_V_per_m2": null}, "Y": {"Vzz_1e21_V_per_m2": -0.4, "asymmetry": 0.67}, "Cl1": {"Vzz_1e21_V_per_m2": -2.91, "asymmetry": 0.98, "isotope": "35Cl", "quadrupole_coupling_size_MHz": 5.74, "highest_NQR_line_MHz": 3.3}, "Cl2": {"Vzz_1e21_V_per_m2": -4.99, "asymmetry": 0.49, "Vzz_axis": "at 71° to its shortest bond (to Y)", "isotope": "35Cl", "quadrupole_coupling_size_MHz": 9.86, "highest_NQR_line_MHz": 5.12}, "Cl3": {"Vzz_1e21_V_per_m2": -8.07, "asymmetry": 0.31, "Vzz_axis": "at 89° to its shortest bond (to Y)", "isotope": "35Cl", "quadrupole_coupling_size_MHz": 15.9, "highest_NQR_line_MHz": 8.1}, "Cl4": {"Vzz_1e21_V_per_m2": -1.9, "asymmetry": 0.58, "Vzz_axis": "at 61° to its shortest bond (to Y)", "isotope": "35Cl", "quadrupole_coupling_size_MHz": 3.76, "highest_NQR_line_MHz": 1.98}, "Cl5": {"Vzz_1e21_V_per_m2": -2.05, "asymmetry": 0.67, "Vzz_axis": "at 64° to its shortest bond (to Y)", "isotope": "35Cl", "quadrupole_coupling_size_MHz": 4.04, "highest_NQR_line_MHz": 2.17}}}, "structure": {"cell": {"a": 7.288, "b": 4.018, "c": 12.577, "beta": 91.14}, "sites": [["Ce", "2e", 0.0616, 0.25, 0.3331], ["Y", "2e", 0.5754, 0.25, 0.8457], ["Cl", "2e", 0.1569, 0.25, 0.5675], ["Cl", "2e", 0.32, 0.25, 0.0141], ["Cl", "2e", 0.6582, 0.25, 0.219], ["Cl", "2e", 0.6517, 0.25, 0.6342], ["Cl", "2e", 0.9486, 0.25, 0.8331]], "relaxed_in": "r²SCAN+U (U = 1 eV on Ce)", "starting_structure": "a calculated one from the Alexandria database"}, "ground_state": {"method": "r²SCAN+U", "program": "dft", "energy_above_hull_meV_per_atom": 2, "magnetic_order": "ferromagnetic", "kind_of_order_is_decided_in_this_method": false}, "notes_on_the_results": {"notes": ["In 10²¹ V/m², Vzz comes out as −7.3 (asymmetry 0.90) at Ce. That isn't given as a value, since the f shell may be partly filled, and this calculation can't be relied on for which of its orbitals are filled.", "By Löwdin's projections, Cl1's p orbital along the axis of Vzz holds 1.85 electrons, and the two across it 1.79 each on average; Cl2's p orbital along the axis of Vzz holds 1.87 electrons, and the two across it 1.79 each on average; Cl3's p orbital along the axis of Vzz holds 1.91 electrons, and the two across it 1.79 each on average. These counts move charge from anions to cations, so they compare only between sites with like neighbours, and to about 0.03 electron. In our tests an imbalance of under 0.2 electron followed the gradient poorly.", "Where the asymmetry is near 1, Vzz's sign and axis say little.", "The remaining notes are on the crystal's structure and ground state.", "The magnetic order is undecided, since the lowest states are too close to rank with confidence.", "An order of the f orbitals shifts atoms by up to 0.02 Å, which is averaged out in the structure that is given.", "The electrons with a U may settle in several states, and this is the lowest that a search found in this cell."]}, "run_times": {"this_property": ["r²SCAN+U single point with electric field gradients (14 atoms, 120 k-points, spin-polarised): 3.0 min on 16 vCPUs (Intel Xeon).", "r²SCAN+U single point (14 atoms, 120 k-points, spin-polarised): 2.6 min on 16 vCPUs (Intel Xeon).", "Together these used 90 vCPU-minutes."]}}